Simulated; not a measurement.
{"formula": "SrZrO3", "space_group": "Pnma", "property": "point defect", "of": {"defect": "interstitial Zr"}, "method": {"name": "HSE06 supercell at one k-point, with the atoms relaxed from where r²SCAN left them after a search in PBEsol, and corrected for its size, with r²SCAN's changes of energy in a larger supercell of 200 atoms", "program": "VASP 6.6.1, with our DFT code for the band gap and the permittivities, and pydefect 0.10.1 for the correction", "known_error": "This sort of defect wasn't checked systematically, but donors' levels deeper than 0.1 eV were 0.3 eV from measured ones on average, and anion vacancies' 0.5 eV; those tests had no larger supercell and no relaxation in the hybrid."}, "notes": ["Charges from +4 to 0 were calculated, in a supercell of 80 atoms whose images lie 11.6 Å apart. There, at one mean-value k-point, away from Γ, VASP relaxed 31 defect structures with PBEsol, and then, with r²SCAN, the best at each charge that the defect held. A relaxation stops, often at its first step in the second functional, once it is predicted to gain under 4 meV more in the first or 8 meV in the second, and that gain is counted. One that runs out of steps may have up to 50 meV left. The size correction (after Kumagai and Oba) uses a static permittivity of 33 to 38 by axis.", "Each charge's spin was chosen at a k-point that splits degenerate levels, and in PBEsol unless another came close there, so a higher one may be the true one. Only its likeliest places were calculated, so a lower one may have been missed. Only the nearest neighbours are listed, so longer bonds may be left out.", "The remaining notes are on the crystal's structure and ground state.", "The gap in r²SCAN is typically 20 to 30% too narrow, by our tests."], "caution": "Some of these results are doubtful; see the notes after them.", "structure": {"cell": {"a": 5.839, "b": 8.209, "c": 5.794}, "sites": [["Sr", "4c", 0.0303, 0.25, 0.4933], ["Zr", "4a", 0, 0, 0], ["O", "4c", 0.4814, 0.25, 0.5744], ["O", "8d", 0.2147, 0.5393, 0.7145]], "relaxed_in": "r²SCAN", "starting_structure": "a measured one from the Crystallography Open Database"}, "values": {"host_band_gap_eV": 5.31, "stable_charges": [4, 2, 1, 0], "further_charges_may_be_stable": true, "transition_levels": [{"charges": "+4/+2", "above_valence_band_eV": 4.2, "below_conduction_band_eV": 1.11}, {"charges": "+2/+1", "above_valence_band_eV": 4.53, "below_conduction_band_eV": 0.79}, {"charges": "+1/0", "above_valence_band_eV": 5.29, "below_conduction_band_eV": 0.02}]}, "ground_state": {"method": "r²SCAN", "program": "our DFT code", "energy_above_hull_meV_per_atom": 0, "magnetic_order": "none"}, "notes_on_the_results": {"notes": ["VASP then relaxed the perfect cell and five of the defect's structures in HSE06, on the same lattice. The perfect cell's atoms moved by up to 0.01 Å, which gained 0.02 eV, and the defect's structures were given the same moves beforehand. The valence-band top is the perfect cell's highest level, moved by r²SCAN's step from its k-point to the true top, and the gap of 5.3 eV is HSE06's by our DFT code.", "With r²SCAN, VASP also relaxed the states that are stable or nearly so in a larger supercell, of 200 atoms whose images lie 15.4 Å apart, and corrected them likewise. That changed their energies by +0.19 eV at +4, +0.18 eV at +3, +0.09 eV at +2, +0.14 eV at +1 and +0.06 eV at 0. HSE06 wasn't run in that cell, and its energies at those charges are given the same changes.", "As the Fermi level rises through the gap, the defect's charge goes from +4 to +2, then +1, then 0. (+4/+2) lies 4.20 eV above the valence-band top and 1.11 eV below the conduction-band bottom. It takes more than one electron at once, but there the charge +3 lies 0.03 eV higher, so near that a negative U isn't shown. (+2/+1) lies 4.53 eV above the valence-band top and 0.79 eV below the conduction-band bottom. (+1/0) lies 5.29 eV above the valence-band top and 0.02 eV below the conduction-band bottom. No negative state was found to be stable in the gap.", "Counting from the valence-band top, the study from r²SCAN's energies, in the same gap, has (+4/+2) at 4.18 eV; (+2/+1) at 4.47 eV; (+1/0) at 5.24 eV.", "At a charge of +4, it has 6 O at 1.95 to 2.18 Å, and one Sr atom has moved 0.9 Å away from it. At a charge of +2, with two unpaired electrons and 64% of the atoms' spin on one Zr, it has 6 O at 2.10 to 2.33 Å, and one Sr atom has moved 0.9 Å away from it. At a charge of +1, with one unpaired electron and 71% of the atoms' spin on one Zr, it has 6 O at 2.20 to 2.43 Å and 1 Sr at 2.68 Å, and one Sr atom has moved 1.2 Å away from it. At a charge of 0, it has 6 O at 2.21 to 2.57 Å, and one Sr atom has moved 1.2 Å away from it.", "The defect's own relaxation in HSE06 gained 0.02 eV at +4, 0.02 eV at +3, 0.02 eV at +2, 0.02 eV at +1 and 0.05 eV at 0.", "The following capture's numbers are only for information, and aren't settled, since one of its two states isn't counted as stable. At a charge of +2 the defect can capture a hole from the valence-band top, which frees 4.16 eV. The atoms then rearrange, by 55.4 amu^½ Å in mass-weighted distance, and give 0.90 eV to phonons, so the emission peaks at 3.27 eV. Of that relaxation, 0.31 eV is the correction for the cell's size, mostly for the ions' polarisation beyond it. The motion and its forces are only those within the cell. An atom moves by 1.5 Å or more, so that distance is too long if a like site lies nearer. By the forces that set off that motion, the phonons' mean energy is 54 meV, and so the Huang–Rhys factor is 17. That makes the band 0.52 eV wide at half its height in the cold, and 0.59 eV at 300 K. The two states' parabolas cross 3.0 eV up, which is the classical barrier to capture without light. Any error in HSE06's gap passes into these energies. This capture is at the level (+3/+2), 4.16 eV above the valence-band top and 1.15 eV below the conduction-band bottom. That isn't among the levels above, since the state at a charge of +3 misses being stable by 0.03 eV where it comes nearest. In that state, with one unpaired electron and 62% of the atoms' spin on one Zr, it has 6 O at 2.09 to 2.25 Å, and one Sr atom has moved 1.2 Å away from it.", "At a charge of +4 at least one starting structure didn't settle, or rearranged the whole cell, and is left out. Where Zr has a partly filled d or f shell, its levels are less sure, since its starting structures and spins come from semilocal functionals, and a hybrid too can misplace such a shell. No run was made at a negative charge, since the search stops where PBEsol shows no level of the defect's own for more electrons, so such a state isn't ruled out.", "In r²SCAN another spin lay about as low at a charge of +2. The hybrid may not have been run with that spin, so such a charge may be more stable than it seems here.", "HSE06 often makes so wide a gap too narrow, by a few tenths of an eV or, in the widest, by over 2 eV, so levels may lie further from one edge or both than is given, and one just inside the true gap may be missed."]}, "run_times": {"this_property": ["Our DFT code, r²SCAN single point (20 atoms, 36 k-points): 6 s on 4 vCPUs (Intel Xeon 6975P-C).", "Our DFT code, HSE06 single point with band energies (20 atoms, 24 k-points, bands at 7 k-points): 3.4 min on 16 vCPUs (Intel Xeon).", "Our DFT code, r²SCAN single point with band energies (20 atoms, 64 k-points, bands at 4 k-points): 8 s on 4 vCPUs (AMD EPYC 9R45).", "Our DFT code, r²SCAN DFPT Γ-point phonons, permittivity and Born charges with their ground state (20 atoms, 36 k-points, further k-points of its own for the field's response): 36 s on 16 vCPUs (Intel Xeon).", "pydefect, finite-size charge corrections, 39 runs: 1 to 3 s each on 4 vCPUs, summing to 83 s.", "Its runs, timed or not, include those on the perfect crystal, and the semilocal search for the defect's structures."]}}